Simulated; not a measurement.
{"formula": "Na2Rh2US6", "space_group": "C2/m", "property": "orbital make-up of the electronic states", "method": {"name": "r²SCAN, with Löwdin's projections of the states", "program": "our DFT code", "known_error": "In our tests on 61 crystals, our DFT code and VASP agreed within 0.05 eV on a centre and 1 point on a share nine times in ten, but another choice of orbitals often changes a share by 10 to 60% of itself, and typically moves a centre by 0.1 eV, or by 0.3 for an early metal's d and 0.7 for a metal's p."}, "notes": ["Our DFT code projects the states on free atoms' orbitals, made orthogonal by Löwdin's method, and our own script averages over energy, so counts and shares are approximate.", "A shell's centre is the mean energy of the middle 80% of its filled states, over all its element's atoms, and its marks are the means around their 10% and 90% points. Its count includes its share of the bonds, so a formally empty shell has one too.", "Energies are from the valence-band top, and states are counted down to −12 eV, or −17 for U 6d and S 3p. A shell may have gaps between its marks, so its centre is a mean and needn't be a level. Weight in a distant band can pull a mark far out, and the centre too.", "In reality the 5f states of U are much changed by spin–orbit coupling and by correlation, which are left out, so their figures are only a rough guide.", "The shares of the highest filled and the lowest empty state are means over any states that are degenerate with them. Those within 0.3 eV can differ, since a flatter band nearby can outweigh that state.", "The rest of the states lies in shells that aren't named, such as most elements' outer s, or in no orbital, as between the atoms. Most metals' empty p shells aren't projected on, so their neighbours' counts and shares take in part of that weight.", "The d shell of U is wide enough to take in part of the neighbours' states, so its weight in the filled states can be too high.", "The remaining notes are on the crystal's structure and ground state.", "A partly filled 5f shell has several states in r²SCAN, and a calculation can end in one that is up to 0.1 eV per atom above the lowest, with another gap and another ranking of the magnetic orders.", "The ground state's moments on uranium are the spins alone, without the orbital moments that spin–orbit coupling brings. The real moments on uranium, and their order, may be quite different, or they may vanish.", "r²SCAN puts the filled 5f levels of uranium too high and the empty ones too low, so the real gap may be much wider than r²SCAN's.", "The ground state's two gaps alone don't show whether spin–orbit coupling has inverted the bands.", "r²SCAN can choose the wrong magnetic order, or give one to a crystal that really has none."], "values": {"filled_shells": {"Rh 4d": {"electrons_per_atom": 7.8, "centre_eV": -3.15, "lower_mark_eV": -5.3, "upper_mark_eV": -1.2}, "U 6d": {"electrons_per_atom": 2.5, "centre_eV": null, "lower_mark_eV": null, "upper_mark_eV": -2.0}, "U 5f": {"electrons_per_atom": 3.0, "centre_eV": -0.69, "lower_mark_eV": -2.9, "upper_mark_eV": 0.0}, "S 3p": {"electrons_per_atom": 4.5, "centre_eV": -3.58, "lower_mark_eV": -5.5, "upper_mark_eV": -1.5}}, "shares_within_0.3_eV_of_the_valence_band_top_percent": {"U 5f": 83, "S 3p": 8, "Rh 4d": 7, "the rest": 2}, "shares_within_0.3_eV_of_the_conduction_band_bottom_percent": {"U 5f": 41, "Rh 4d": 27, "S 3p": 21, "U 6d": 2, "the rest": 9}, "shares_of_the_highest_filled_state_percent": {"U 5f": 85, "S 3p": 10, "Rh 4d": 3, "the rest": 1}, "shares_of_the_lowest_empty_state_percent": {"U 5f": 39, "Rh 4d": 32, "S 3p": 16, "U 6d": 2, "the rest": 12}}, "structure": {"cell": {"a": 6.072, "b": 10.864, "c": 7.13, "beta": 106.22}, "sites": [["Na", "4g", 0, 0.1594, 0], ["Rh", "4h", 0, 0.3342, 0.5], ["U", "2c", 0, 0, 0.5], ["S", "4i", 0.3008, 0, 0.2905], ["S", "8j", 0.2464, 0.1852, 0.705]], "relaxed_in": "r²SCAN", "starting_structure": "a calculated one from the Alexandria database"}, "ground_state": {"method": "r²SCAN", "program": "our DFT code", "energy_above_hull_meV_per_atom": 28, "magnetic_order": "antiferromagnetic"}, "notes_on_the_results": {"notes": ["Part of U 6d lies far down, among the s bands, which pull its lower mark down to −13.5 eV, and can pull its centre too, which comes out at −5.64 eV, so neither is given as a value."]}, "run_times": {"this_property": ["Our DFT code, r²SCAN single point with density of states (22 atoms, 60 k-points, 480-point k-mesh for the density of states, spin-polarised): 8.7 min on 16 vCPUs (Intel Xeon)."]}}